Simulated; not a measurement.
{"formula": "SrNi2Cu3", "space_group": "Cmcm", "property": "orbital make-up of the electronic states", "method": {"name": "r²SCAN, with Löwdin's projections of the states", "program": "our DFT code", "known_error": "In our tests on 61 crystals, our DFT code and VASP agreed within 0.05 eV on a centre and 1 point on a share nine times in ten, but another choice of orbitals often changes a share by 10 to 60% of itself, and typically moves a centre by 0.1 eV, or by 0.3 for an early metal's d and 0.7 for a metal's p."}, "notes": ["Our DFT code projects the states on free atoms' orbitals, made orthogonal by Löwdin's method, and our own script averages over energy, so counts and shares are approximate.", "A shell's centre is the mean energy of the middle 80% of its filled states, over all its element's atoms, and its marks are the means around their 10% and 90% points. Its count includes its share of the bonds, so a formally empty shell has one too.", "Energies are from the Fermi level, and states are counted down to −12 eV. A shell may have gaps between its marks, so its centre is a mean and needn't be a level. Weight in a distant band can pull a mark far out, and the centre too.", "Densities of states are of both spins, and are converged to about 5%, except beside narrow peaks and in dips. Those at the Fermi level are averaged over about 0.1 eV, so beside a steep edge they take in its tail.", "The rest of the states lies in shells that aren't named, such as most elements' outer s, or in no orbital, as between the atoms. Most metals' empty p shells aren't projected on, so their neighbours' counts and shares take in part of that weight.", "The empty d shell of Sr is projected on for the shares, and not for the counts.", "The d shell of Sr is wide enough to take in part of the neighbours' states, so its weight at the Fermi level can be too high."], "values": {"filled_shells": {"Ni 3d": {"electrons_per_atom": 9.0, "centre_eV": -1.51, "lower_mark_eV": -3.5, "upper_mark_eV": -0.4}, "Cu 3d": {"electrons_per_atom": 9.8, "centre_eV": -2.95, "lower_mark_eV": -3.9, "upper_mark_eV": -1.6}}, "states_at_the_fermi_level_per_eV_per_atom": 0.69, "mean_states_per_eV_per_atom_in_ranges_from_the_fermi_level": {"−1.5 to 0 eV": 1.51, "−0.3 to 0 eV": 0.8, "0 to 0.3 eV": 0.5, "0 to 1.5 eV": 0.44}, "shares_at_the_fermi_level_percent": {"Ni 3d": 53, "Cu 3d": 14, "Sr 4d": 10, "the rest": 24}, "states_at_the_fermi_level_per_eV_per_atom_of_its_element": {"Sr 4d": 0.42, "Ni 3d": 1.09, "Cu 3d": 0.19}}, "structure": {"cell": {"a": 9.778, "b": 7.967, "c": 4.843}, "sites": [["Sr", "4c", 0, 0.1791, 0.25], ["Ni", "8e", 0.2913, 0, 0], ["Cu", "4c", 0, 0.5673, 0.25], ["Cu", "8g", 0.2015, 0.7635, 0.25]], "relaxed_in": "r²SCAN", "starting_structure": "a calculated one from the Alexandria database"}, "ground_state": {"method": "r²SCAN", "program": "our DFT code", "energy_above_hull_meV_per_atom": 27, "magnetic_order": "none"}, "notes_on_the_results": {"notes": ["Within 1.5 eV of the Fermi level the density of states, per eV and atom and averaged over about 0.1 eV, is highest (2.22) at −0.85 eV. Within 1.5 eV of the Fermi level it is lowest (0.35) at +0.40 eV."]}, "run_times": {"this_property": ["Our DFT code, r²SCAN single point with density of states, 2 runs (12 atoms, 288 k-points, 1,694-point k-mesh for the density of states): 53 to 67 s each on 16 vCPUs (Intel Xeon).", "Of these, the runs added for the analysis of the shells (methods run: r²SCAN) used 18 vCPU-minutes.", "Of these, the runs added for the analysis of the Fermi level (methods run: r²SCAN) used 14 vCPU-minutes.", "A calculation may also rest on runs that weren't added for it."]}}